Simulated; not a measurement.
{"formula": "RbZn2NpCl8", "space_group": "R-3", "property": "relaxed structure and formation energy", "method": {"name": "r²SCAN+rVV10", "program": "dft", "known_error": "On compounds of Pa to Cm in our tests, with or without rVV10, it missed over 50 measured formation enthalpies by 0.07 to 0.08 eV per atom and 147 volumes by 2.2% on average."}, "notes": ["The values with spin–orbit coupling rest on a further run, with no atom moved and the spins started along c. All the others leave it out. With Pa to Cm we haven't tested the coupling's effect on the formation energy against measurement, and it can differ much between functionals and between programs.", "The hull is built from a list of measured and predicted phases of these elements, in the same method. Most of those were relaxed by a learned potential and then loosely by DFT, which in a few left the potential's cell as it was.", "In our tests the cohesive energies of Th to Cm missed by up to 1 eV per atom.", "A label such as Cl1 counts that element's sites, in the structure's order.", "The formation energy is relative to bcc Rb, hcp Zn, α-Np and Cl₂ molecules.", "Our list of phases has no other structure of this formula, so none was compared.", "A partly filled 5f shell has several states in r²SCAN, and a calculation can end in one that is up to 0.1 eV per atom above the lowest, with another gap and another ranking of the magnetic orders.", "The moments on neptunium are the spins alone, without the orbital moment, which opposes the spin and is usually as large or larger. The real moments on neptunium, and their order, may be quite different, or they may vanish.", "Neptunium has no stable isotope, so this crystal is radioactive.", "r²SCAN+rVV10 can choose the wrong magnetic order, or give one to a crystal that really has none."], "caution": "Some of these results are doubtful; see the notes after them.", "values": {"formation_energy_eV_per_atom": -1.904, "energy_above_hull_meV_per_atom": 55, "cohesive_energy_eV_per_atom": 3.54, "band_gap_eV": 1.94, "gap_is_direct": true, "least_direct_gap_eV": 1.94, "density_g_per_cm3": 3.77, "volume_Å3_per_atom": 27.03, "magnetic_order": "ferromagnetic", "kind_of_order_is_decided_in_this_method": false, "net_moment_μB_per_formula_unit": 4.0, "formation_energy_with_spin_orbit_eV_per_atom": -1.884, "band_gap_with_spin_orbit_eV": 1.89, "dimensions_of_bonding": 3, "is_polar": false, "nearest_neighbours_Å": {"Zn–Cl": 2.18, "Np–Cl": 2.75, "Rb–Cl": 3.62}, "neighbours": {"Rb": "12 Cl (6 at 3.62 and 6 at 3.67 Å) [RbCl₁₂ cuboctahedron]", "Zn": "4 Cl (1 at 2.18 and 3 at 2.30 Å) [ZnCl₄ tetrahedron, angles 106 to 112°]", "Np": "6 Cl at 2.75 Å [NpCl₆ octahedron]", "Cl1": "1 Zn at 2.18 Å and 3 Rb at 3.67 Å", "Cl2": "1 Zn at 2.30 Å, 1 Np at 2.75 Å and 1 Rb at 3.62 Å"}, "lowest_mixture_of_other_formulas": [{"formula": "ZnCl2", "space_group": "P4_2/nmc", "share_of_atoms": 0.375, "formation_energy_eV_per_atom": -1.424, "structure_is_from": "the Materials Project"}, {"formula": "NpCl3", "space_group": "P6_3/m", "share_of_atoms": 0.333, "formation_energy_eV_per_atom": -2.533, "structure_is_from": "the Materials Project"}, {"formula": "Rb2ZnCl4", "space_group": "Pnma", "share_of_atoms": 0.292, "formation_energy_eV_per_atom": -1.991, "structure_is_from": "the Materials Project"}], "energy_above_that_mixture_meV_per_atom": 55}, "structure": {"cell": {"a": 6.353, "c": 27.84}, "sites": [["Rb", "3a", 0, 0, 0], ["Zn", "6c", 0, 0, 0.2569], ["Np", "3b", 0, 0, 0.5], ["Cl", "6c", 0, 0, 0.3351], ["Cl", "18f", 0.0104, 0.3536, 0.5587]], "relaxed_in": "r²SCAN+rVV10", "before_relaxation": {"source": "a calculated one from the Alexandria database", "space_group": "R-3", "cell": {"a": 6.516, "c": 30.196}, "sites": [["Rb", "3a", 0, 0, 0], ["Zn", "6c", 0, 0, 0.2502], ["Np", "3b", 0, 0, 0.5], ["Cl", "6c", 0, 0, 0.3231], ["Cl", "18f", 0.0013, 0.3368, 0.5553]]}}, "notes_on_the_results": {"notes": ["DFT reaches this structure both by itself and after a learned potential has taken the relaxation's first steps. No distortion of lower symmetry was looked for, except any that an order of spins or orbitals brings, so the crystal may be unstable against one.", "The lowest orders that were compared lie within 1 meV per magnetic atom of each other, so in this method the crystal would order only below about 10 K, if at all, unless other pairs of spins couple more strongly.", "Through its 4 Cl, Zn shares corners with 3 Np. Through its 6 Cl, Np shares corners with 6 Zn. That count leaves out Rb.", "The magnetic order is undecided, since the lowest states are too close to rank with confidence.", "The band gap is direct, at the zone-boundary point k = (0, 0.5, 1). Both edges of the gap belong to the majority spin. The conduction bands are as low at the zone-boundary point k = (0, 0, 1.5), to within 0.01 eV. r²SCAN puts the filled 5f levels of neptunium too high and the empty ones too low, so the real gap may be much wider than r²SCAN's, as it was by 1.5 to 2 eV in our tests of three dioxides. Here k is in the reciprocal axes of the conventional cell."]}, "run_times": {"relaxation_and_ground_state": ["The learned potential PET-OMat, first guess at the structure, which DFT may not use (12 atoms): 15 s on 4 vCPUs (AMD EPYC).", "r²SCAN+rVV10 single point, 5 runs (12 atoms, spin-polarised): from 33 s (25 k-points, light settings) to 1.9 min (32 k-points) on 4 vCPUs (Intel Xeon), summing to 5.2 min.", "r²SCAN+rVV10 single point, 11 runs (spin-polarised): from 12 s (12 atoms, 64 k-points, light settings) to 2.1 min (24 atoms, 98 k-points) on 16 vCPUs (Intel Xeon), summing to 7.9 min.", "r²SCAN+rVV10 relaxation, 4 runs (12 atoms, spin-polarised): from 41 s (25 k-points, 2 steps) to 5.4 min (32 k-points, 14 steps) on 16 vCPUs (Intel Xeon), summing to 8.7 min.", "r²SCAN+rVV10 single point with band energies, 3 runs (12 atoms, spin-polarised): from 39 s (25 k-points, bands at 13 k-points) to 51 s (196 k-points, bands at 31 k-points) on 16 vCPUs (Intel Xeon), summing to 2.3 min.", "r²SCAN+rVV10+SOC single point with band energies (12 atoms, 25 k-points, bands at 13 k-points): 99 s on 16 vCPUs (Intel Xeon).", "Together these used 5.8 vCPU-hours."]}}